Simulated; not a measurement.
{"formula": "CsTiP2O7", "space_group": "P2_1/c", "property": "a calculation that gave no result", "of": {"calculation": "magnetocrystalline anisotropy", "settings": {"functional": "r2SCAN", "self-consistent": false}}, "method": {"name": "magnetocrystalline anisotropy, for the crystal as relaxed in r²SCAN+U (U = 1.4 eV on Ti)", "program": "dft"}, "notes": ["The remaining notes are on the crystal's structure and ground state.", "r²SCAN+U can choose the wrong magnetic order, or give one to a crystal that really has none.", "A U can give moments to a compound with one d electron that really has none, as it does the metal SrVO₃, and VO₂, whose ions really pair."], "caution": "The crystal's structure or ground state is in some doubt; see the notes after the results.", "structure": {"cell": {"a": 7.774, "b": 10.297, "c": 8.375, "beta": 104.73}, "sites": [["Cs", "4e", 0.1976, 0.1982, 0.0455], ["Ti", "4e", 0.2393, 0.6016, 0.2586], ["P", "4e", 0.1316, 0.5955, 0.8311], ["P", "4e", 0.4267, 0.6293, 0.6822], ["O", "4e", 0.0057, 0.0016, 0.7654], ["O", "4e", 0.0912, 0.7337, 0.7685], ["O", "4e", 0.1573, 0.5852, 0.0157], ["O", "4e", 0.3194, 0.5539, 0.797], ["O", "4e", 0.3215, 0.6036, 0.5054], ["O", "4e", 0.3896, 0.0699, 0.7747], ["O", "4e", 0.4357, 0.7276, 0.2277]], "relaxed_in": "r²SCAN+U (U = 1.4 eV on Ti)", "starting_structure": "a measured one from the Crystallography Open Database"}, "ground_state": {"method": "r²SCAN+U", "program": "dft", "energy_above_hull_meV_per_atom": 0, "magnetic_order": "ferromagnetic", "kind_of_order_is_decided_in_this_method": false}, "notes_on_the_results": {"notes": ["The anisotropy is not settled, since second variation couldn't be solved, and self-consistent runs alone aren't made for an order of so low a symmetry. The finest k-mesh has 24 points, with a smearing of 0.05 eV.", "The remaining notes are on the crystal's structure and ground state.", "The magnetic order is undecided, since the lowest states are too close to rank with confidence.", "The gap depends on the order: in r²SCAN+U and on the same k-points, another state, with opposed spins and no net moment, has a gap that is 0.09 eV wider."]}, "run_times": {"this_calculation": ["r²SCAN single point with force-theorem magnetic anisotropy, stopped by an error (44 atoms, 20 k-points, spin-polarised): 2.0 min on 16 vCPUs (AMD EPYC).", "r²SCAN single point, 2 runs (44 atoms, spin-polarised): 45 s (20 k-points) and 49 s (24 k-points) on 16 vCPUs (AMD EPYC).", "pymatgen, Ewald sums of magnetic dipoles: 2 s on 4 vCPUs (AMD EPYC).", "Together these used 57 vCPU-minutes."]}}